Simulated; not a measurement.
{"formula": "RhBiP", "space_group": "P2_1/c", "property": "Bader charges", "method": {"name": "r²SCAN, with Bader's analysis of the density", "program": "our DFT code", "known_error": "In our tests on over 100 crystals, our DFT code's and VASP's mean charges of an element differed by 0.01 e in the median, and by about 0.3 e at most, in perchlorates, where our DFT code's match a calculation with all the electrons."}, "notes": ["A Bader charge is not an oxidation state: in a salt it's usually smaller, and in an alloy it also counts how the atoms share the space.", "Our own script averages the atoms' charges, and gives any maximum of the density on a bond between two like atoms of a non-metal or metalloid to those atoms.", "Electrons between the atoms, as in an electride, count as an atom's unless the density has a maximum there.", "The values leave out spin–orbit coupling."], "caution": "The crystal's structure or ground state is in some doubt; see the notes after the results.", "structure": {"cell": {"a": 6.404, "b": 6.317, "c": 6.385, "beta": 113.6}, "sites": [["Rh", "4e", 0.1954, 0.0237, 0.2012], ["Bi", "4e", 0.3431, 0.6247, 0.145], ["P", "4e", 0.1441, 0.1407, 0.8348]], "relaxed_in": "r²SCAN", "starting_structure": "a calculated one from the Open Quantum Materials Database"}, "values": {"mean_charges_e": {"Rh": -0.27, "Bi": 0.48, "P": -0.21}, "mean_basin_volumes_Å3": {"Rh": 17.1, "Bi": 24.1, "P": 18.0}}, "ground_state": {"method": "r²SCAN", "program": "our DFT code", "energy_above_hull_meV_per_atom": 60, "magnetic_order": "none"}, "notes_on_the_results": {"notes": ["The remaining notes are on the crystal's structure and ground state.", "The ground state's bands, in r²SCAN, touch or overlap only slightly, and that functional can close a real gap."]}, "run_times": {"this_property": ["Our DFT code, r²SCAN single point with Bader charges (12 atoms, 392 k-points): 19 s on 16 vCPUs (AMD EPYC)."]}}